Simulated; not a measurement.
{"formula": "C15H17IO3", "space_group": "P-1", "property": "orbital make-up of the electronic states", "method": {"name": "r²SCAN+rVV10, with Löwdin's projections of the states", "program": "our DFT code", "known_error": "In our tests on 61 crystals, our DFT code and VASP agreed within 0.05 eV on a centre and 1 point on a share nine times in ten, but another choice of orbitals often changes a share by 10 to 60% of itself, and typically moves a centre by 0.1 eV, or by 0.3 for an early metal's d and 0.7 for a metal's p."}, "notes": ["Our DFT code projects the states on free atoms' orbitals, made orthogonal by Löwdin's method, and our own script averages over energy, so counts and shares are approximate.", "A shell's centre is the mean energy of the middle 80% of its filled states, over all its element's atoms, and its marks are the means around their 10% and 90% points. Its count includes its share of the bonds, so a formally empty shell has one too.", "What a shell has below the lowest energy that is counted, as in the 2s bands of N, O and F, is left out, so its count can be short.", "Energies are from the valence-band top, and states are counted down to −12 eV. A shell may have gaps between its marks, so its centre is a mean and needn't be a level. Weight in a distant band can pull a mark far out, and the centre too.", "The shares of the highest filled and the lowest empty state are means over any states that are degenerate with them. Those within 0.3 eV can differ, since a flatter band nearby can outweigh that state.", "The rest of the states lies in shells that aren't named, such as most elements' outer s, or in no orbital, as between the atoms.", "These states are calculated without spin–orbit coupling, which would split I 5p.", "The remaining notes are on the crystal's structure and ground state.", "In a crystal of molecules, the gap in r²SCAN+rVV10 was typically 35 to 45% narrower than by G₀W₀ in our tests."], "structure": {"cell": {"a": 7.907, "b": 8.842, "c": 10.623, "alpha": 73.2, "beta": 86.65, "gamma": 69.78}, "sites": [["C", "2i", 0.0077, 0.453, 0.2308], ["C", "2i", 0.0161, 0.3457, 0.3559], ["C", "2i", 0.1141, 0.6167, 0.5527], ["C", "2i", 0.1353, 0.3945, 0.8052], ["C", "2i", 0.1728, 0.9716, 0.8279], ["C", "2i", 0.2189, 0.7009, 0.998], ["C", "2i", 0.234, 0.7033, 0.3453], ["C", "2i", 0.2542, 0.462, 0.5884], ["C", "2i", 0.2641, 0.3536, 0.7142], ["C", "2i", 0.3095, 0.7957, 0.8882], ["C", "2i", 0.3623, 0.7031, 0.7828], ["C", "2i", 0.3904, 0.1427, 0.1554], ["C", "2i", 0.405, 0.1638, 0.2819], ["C", "2i", 0.4738, 0.7722, 0.6762], ["C", "2i", 0.4782, 0.8061, 0.9441], ["H", "2i", 0.0501, 0.9612, 0.7946], ["H", "2i", 0.1103, 0.4182, 0.162], ["H", "2i", 0.0997, 0.6914, 0.9582], ["H", "2i", 0.1456, 0.3085, 0.903], ["H", "2i", 0.137, 0.0407, 0.9014], ["H", "2i", 0.1749, 0.7674, 0.0726], ["H", "2i", 0.2029, 0.8185, 0.2644], ["H", "2i", 0.234, 0.5989, 0.3098], ["H", "2i", 0.2248, 0.045, 0.744], ["H", "2i", 0.2429, 0.7053, 0.735], ["H", "2i", 0.3105, 0.5737, 0.0458], ["H", "2i", 0.3545, 0.4253, 0.519], ["H", "2i", 0.3643, 0.6755, 0.3925], ["H", "2i", 0.3755, 0.2348, 0.7411], ["H", "2i", 0.4419, 0.57, 0.8275], ["H", "2i", 0.4405, 0.8929, 1.0047], ["H", "2i", 0.4421, 0.3175, -0.0093], ["O", "2i", 0.0945, 0.7356, 0.4362], ["O", "2i", 0.2769, 0.0923, 0.1221], ["O", "2i", 0.4573, 0.7668, 0.5619], ["I", "2i", 0.2212, 0.1065, 0.4187]], "relaxed_in": "r²SCAN+rVV10", "starting_structure": "a measured one from the Crystallography Open Database"}, "values": {"filled_shells": {"C 2p": {"electrons_per_atom": 2.8, "centre_eV": -4.74, "lower_mark_eV": -8.7, "upper_mark_eV": -1.3}, "H 1s": {"electrons_per_atom": 0.7, "centre_eV": -4.96, "lower_mark_eV": -9.0, "upper_mark_eV": -2.6}, "O 2p": {"electrons_per_atom": 4.5, "centre_eV": -3.43, "lower_mark_eV": -7.1, "upper_mark_eV": -0.2}, "I 5p": {"electrons_per_atom": 4.2, "centre_eV": -3.39, "lower_mark_eV": -6.8, "upper_mark_eV": -1.0}}, "shares_within_0.3_eV_of_the_valence_band_top_percent": {"O 2p": 52, "C 2p": 41, "I 5p": 3, "H 1s": 1, "the rest": 2}, "shares_within_0.3_eV_of_the_conduction_band_bottom_percent": {"C 2p": 43, "I 5p": 31, "O 2p": 6, "H 1s": 3, "the rest": 18}, "shares_of_the_highest_filled_state_percent": {"C 2p": 45, "O 2p": 44, "I 5p": 8, "H 1s": 2, "the rest": 2}, "shares_of_the_lowest_empty_state_percent": {"C 2p": 42, "I 5p": 32, "O 2p": 5, "H 1s": 4, "the rest": 18}}, "ground_state": {"method": "r²SCAN+rVV10", "program": "our DFT code", "energy_above_hull_meV_per_atom": 227, "magnetic_order": "none"}, "run_times": {"this_property": ["Our DFT code, r²SCAN+rVV10 single point with density of states (72 atoms, 48 k-points, 336-point k-mesh for the density of states): 5.3 min on 16 vCPUs (Intel Xeon)."]}}